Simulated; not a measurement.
{"formula": "CsDyS4", "space_group": "P4/nbm", "property": "relaxed structure and formation energy", "method": {"name": "r²SCAN+rVV10", "program": "our DFT code"}, "notes": ["A learned potential took the relaxation's first steps, and DFT finished it. No distortion of lower symmetry was looked for, except any that an order of spins or orbitals brings, so the crystal may be unstable against one.", "The hull is built from a list of measured and predicted phases of these elements, in the same method. Most of those were relaxed by a learned potential and then loosely by DFT, which in a few left the potential's cell as it was.", "Our list of phases has no other structure of this formula, so none was compared.", "Dy is calculated as trivalent, with its 4f electrons held in the core, so their moment and levels are left out. Its PAW file is pslibrary's, regenerated with an added f projector that was set by agreement with VASP.", "Holding 4f in the core leaves false steps in formation energy from one lanthanide to the next. The energy above the hull mostly cancels these steps. A frozen 4f shell overstates the lanthanides' contraction. In our r²SCAN tests against measured cells, insulators' volumes were typically 2% too large with Pr or Nd and 1 to 2% too small with Dy to Tm, against 0.5% too large with Y, La or Lu.", "The gap in r²SCAN+rVV10 is typically 20 to 30% too narrow, by our tests."], "structure": {"origin_choice": 2, "cell": {"a": 5.931, "c": 8.568}, "sites": [["Cs", "2a", 0.25, 0.25, 0], ["Dy", "2b", 0.25, 0.25, 0.5], ["S", "8m", 0.1245, 0.8755, 0.3125]], "relaxed_in": "r²SCAN+rVV10", "before_relaxation": {"source": "a calculated one from the Alexandria database", "space_group": "P4/nbm", "origin_choice": 2, "cell": {"a": 5.984, "c": 8.685}, "sites": [["Cs", "2a", 0.25, 0.25, 0], ["Dy", "2b", 0.25, 0.25, 0.5], ["S", "8m", 0.125, 0.875, 0.3139]]}}, "values": {"formation_energy_eV_per_atom": -1.477, "energy_above_hull_meV_per_atom": 2, "band_gap_eV": 1.35, "gap_is_direct": false, "least_direct_gap_eV": 1.57, "density_g_per_cm3": 4.67, "volume_Å3_per_atom": 25.12, "magnetic_order_without_4f_moments": "none", "dimensions_of_bonding": 3, "is_polar": false, "nearest_neighbours_Å": {"S–S": 2.11, "Dy–S": 2.84, "Cs–S": 3.56}, "neighbours": {"Cs": "8 S at 3.56 Å", "Dy": "8 S at 2.84 Å [DyS₈ square antiprism]", "S": "1 S at 2.11 Å, 2 Dy at 2.84 Å and 2 Cs at 3.56 Å"}, "lowest_mixture_of_other_formulas": [{"formula": "Cs2S5", "space_group": "P2_12_12_1", "share_of_atoms": 0.5, "formation_energy_eV_per_atom": -0.779, "structure_is_from": "the Materials Project"}, {"formula": "Dy6S11", "space_group": "P1", "share_of_atoms": 0.405, "formation_energy_eV_per_atom": -2.178, "structure_is_by_analogy": true}, {"formula": "CsDyS2", "space_group": "P6_3/mmc", "share_of_atoms": 0.095, "formation_energy_eV_per_atom": -2.181, "structure_is_from": "the Materials Project"}], "energy_above_that_mixture_meV_per_atom": 2}, "notes_on_the_results": {"notes": ["Through its 8 S, Dy shares edges with 4 Dy. That count leaves out Cs.", "The formation energy is relative to bcc Cs, hcp Dy (taken without spin, though weak 5d moments would lower that metal by about 20 meV per atom in r²SCAN with 4f frozen) and orthorhombic S₈.", "No moments survive from a start with parallel spins.", "The band gap is indirect, from Γ to a point near k = (0.29, 0.29, 0). The least direct gap lies at Γ. Here k is in the reciprocal axes of the conventional cell."], "on_the_method": {"known_error": "On compounds with a large volume per atom in our tests, it missed measured formation enthalpies by 0.06 eV per atom and volumes by 1.7% on average. Its competing phases and elements may have used any of our builds. Put on one zero, their energies agreed within 0.13 meV per atom in nine of ten, but about one magnetic run in fifty ended in another state."}}, "run_times": {"relaxation_and_ground_state": ["The learned potential PET-OMat, first guess at the structure, which DFT may not use (12 atoms): 8 s on 4 vCPUs (AMD EPYC).", "Our DFT code, r²SCAN+rVV10 single point, 2 runs (12 atoms): 8 s (150 k-points) and 17 s (36 k-points, spin-polarised) on 4 vCPUs (AMD EPYC).", "Our DFT code, r²SCAN+rVV10 relaxation (12 atoms, 36 k-points, 5 steps): 9 s on 4 vCPUs (AMD EPYC).", "Our DFT code, r²SCAN+rVV10 single point with band energies (12 atoms, 36 k-points, bands at 65 k-points): 6 s on 16 vCPUs (AMD EPYC).", "Our DFT code, r²SCAN+rVV10 single point with band energies (12 atoms, 36 k-points, bands at 17 k-points): 9 s on 4 vCPUs (AMD EPYC).", "Together these used 5.0 vCPU-minutes."]}}